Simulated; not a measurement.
{"formula": "Sc3PtSi3", "space_group": "Pnma", "property": "surface energy and work function", "of": {"face": "(0 0 1)", "termination": "Si, with Sc at 0.98 Å beneath it as cut"}, "method": {"name": "r²SCAN on a slab", "program": "dft", "known_error": "In our r²SCAN tests, work functions were 0.2 eV too low on average and up to 0.7 (37 faces of 16 crystals), and five elements' mean surface energies within 21% of measurement; compounds' are untested."}, "notes": ["The slab was started in the crystal's magnetic order, and no other was tried at the face.", "The surface stress is rough: in our test on one face of a metal, it went from 0.8 to 1.9 N/m with the mesh and the thickness.", "The cut isn't flat, but goes round some atoms.", "The cut breaks 21.2 Sc–Si (2.83 to 2.92 Å), 17.0 Sc–Sc (3.27 to 3.48 Å), 8.5 Sc–Pt (3.04 to 3.12 Å) and 4.2 Si–Si (2.37 Å) bonds per nm², for the two new faces together.", "The slab is bare and stoichiometric. A learned potential (PET-OMat) chose its cut and starting positions, from which r²SCAN relaxed it. A reconstruction may have been missed, and no other thickness was tried.", "The values leave out spin–orbit coupling."], "caution": "The crystal's structure or ground state is in some doubt; see the notes after the results.", "structure": {"cell": {"a": 11.692, "b": 4.034, "c": 10.21}, "sites": [["Sc", "4c", 0.0213, 0.25, 0.1238], ["Sc", "4c", 0.0992, 0.25, 0.4198], ["Sc", "4c", 0.3009, 0.25, 0.1581], ["Pt", "4c", 0.1787, 0.25, 0.8864], ["Si", "4c", 0.0428, 0.25, 0.6892], ["Si", "4c", 0.3246, 0.25, 0.5162], ["Si", "4c", 0.3441, 0.25, 0.7468]], "relaxed_in": "r²SCAN", "starting_structure": "a calculated one from the Materials Project", "slab": {"atoms": 56, "thickness_A": 20.4, "surface_cell": {"a": 4.03, "b": 11.69, "gamma": 90.0}}}, "values": {"surface_energy_J_per_m2": 1.61, "work_function_eV": 3.62, "tensile_surface_stress_averaged_over_directions_N_per_m": 0.0, "outer_atoms_move_out_from_slab_middle_A": {"Si": -0.14}}, "ground_state": {"method": "r²SCAN", "program": "dft", "energy_above_hull_meV_per_atom": 0, "magnetic_order": "none"}, "notes_on_the_results": {"notes": ["The remaining notes are on the crystal's structure and ground state.", "Learned potentials relaxed some other structures of this formula and put them higher, and DFT didn't calculate them, so one may still be lower."]}, "run_times": {"this_property": ["The learned potential PET-OMat, first guess at the structure, which DFT may not use (28 atoms): 14 s on 4 vCPUs (AMD EPYC).", "The learned potential PET-OMat, screening and relaxations of candidate slabs, 4 runs: from 43 s (at most 96 atoms, 1 face) to 3.6 min (at most 155 atoms, 4 faces) on 16 vCPUs (AMD EPYC), summing to 8.6 min.", "r²SCAN relaxation in a fixed cell, 4 runs (spin-polarised, cell with vacuum): from 2.0 min (28 atoms, 36 k-points, 5 steps) to 4.0 min (56 atoms, 36 k-points, 5 steps) on 16 vCPUs (AMD EPYC), summing to 12 min.", "r²SCAN single point, 10 runs: from 41 s (28 atoms, 84 k-points, cell with vacuum) to 4.7 min (28 atoms, 504 k-points, spin-polarised) on 16 vCPUs, summing to 33 min.", "Together these used 14 vCPU-hours.", "These runs were for 3 cuts of its faces together."]}}